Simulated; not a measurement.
{"formula": "CdTeBr6", "space_group": "C2/m", "property": "band gap", "method": {"name": "HSE06, without phonons or spin–orbit coupling, but for the values that name the coupling", "program": "dft", "known_error": "In our tests on 150 semiconductors to which it gave 1 to 4 eV, HSE06 missed the measured gap by 0.3 eV on average, and was up to about 1 eV too narrow in ionic ones."}, "notes": ["HSE06's band edges were sought on its k-mesh, at points where the ground state's bands lie at or near their edges, and where its own levels pointed to a narrower gap. So a place that symmetry doesn't fix is usually taken from those bands, and is only rough.", "The change that spin–orbit coupling makes to the gap is from HSE06 made self-consistent with it.", "In our tests on 16 gaps under 4 eV, HSE06 with the coupling was 0.2 eV narrower than measured on average, and it can be 1 eV narrower in an ionic crystal.", "Coordinates of k are in the reciprocal axes of the conventional cell."], "values": {"band_gap_eV": 2.67, "gap_type": "indirect", "valence_top_at": "near k = (0.23, 0.24, 0.2)", "conduction_bottom_at": "zone-boundary point k = (0.5, 0.5, −0.5)", "least_direct_gap_eV": 2.87, "least_direct_gap_at": "near k = (0.18, 0.03, 0.36)", "band_gap_with_spin_orbit_eV": 2.47, "least_direct_gap_with_spin_orbit_eV": 2.66}, "structure": {"cell": {"a": 6.784, "b": 11.548, "c": 6.768, "beta": 109.67}, "sites": [["Cd", "2a", 0, 0, 0], ["Te", "2d", 0, 0.5, 0.5], ["Br", "4i", 0.2566, 0, 0.7411], ["Br", "8j", 0.2511, 0.1663, 0.2482]], "relaxed_in": "r²SCAN+rVV10", "starting_structure": "a calculated one from the Alexandria database"}, "ground_state": {"method": "r²SCAN+rVV10", "program": "dft", "energy_above_hull_meV_per_atom": 67, "band_gap_eV": 2.23, "band_gap_with_spin_orbit_eV": 2.05, "magnetic_order": "none"}, "run_times": {"this_property": ["HSE06 single point with band energies, 2 runs (8 atoms): 18 s (20 k-points, bands at 5 k-points) and 21 s (36 k-points, bands at 9 k-points) on 16 vCPUs (Intel Xeon).", "HSE06+SOC single point with band energies (8 atoms, 20 k-points, bands at 5 k-points): 53 s on 16 vCPUs (Intel Xeon).", "Together these used 25 vCPU-minutes."]}}